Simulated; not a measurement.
{"formula": "Bi2PdZrO6", "space_group": "C2", "property": "point defect", "of": {"defect": "Nb on Zr's site"}, "method": {"name": "r²SCAN supercell at one k-point, searched from several starting structures in PBEsol, relaxed in VASP, given its energies by single points in our DFT code, corrected for its size, and set against HSE06's band edges", "program": "VASP 6.6.1 for the supercells' structures, with our DFT code for their energies, our DFT code for the band edges and the permittivity, and pydefect 0.10.1 for the correction", "known_error": "Twenty donors' levels were 0.15 eV from measured ones on average, but the seven deeper than 0.1 eV were 0.4 off and the worst 1.4; formation energies were 0.5 eV off for Schottky and Frenkel pairs, nearly all in halides, and a like calculation of neutral oxygen vacancies was 0.8 eV off. All those tests but the oxygen vacancies' had VASP's energies for the supercells, and not our DFT code's. The cells weren't relaxed again in our DFT code, which would usually change the energies only slightly."}, "notes": ["Charges from +1 to −1 were calculated, in a supercell of 60 atoms whose images lie 10.0 Å apart. There, at one mean-value k-point, away from Γ, VASP relaxed ten defect structures with PBEsol, and then, with r²SCAN, the best at each charge that the defect held. A relaxation stops, often at its first step in the second functional, once it is predicted to gain under 4 meV more in the first or 8 meV in the second, and that gain is counted. One that runs out of steps may have up to 50 meV left. The size correction (after Kumagai and Oba) uses a static permittivity of 28 to 106 by axis.", "Only the nearest neighbours are listed, so longer bonds may be left out. In such a compound of Bi and Pd, HSE06's gap may be too wide as well as too narrow, and the levels' depths err with it. The edges' error also passes into the formation energies of charged states, and of those with a shallow or localised carrier.", "The remaining notes are on the crystal's structure and ground state.", "In our tests on compounds of Rh, Ir, Pd, Pt or Au with oxygen or a halogen, the gap in r²SCAN was typically 30 to 50% narrower than HSE06's, which may itself be too wide."], "caution": "Some of these results are doubtful; see the notes after them.", "structure": {"cell": {"a": 10.788, "b": 5.558, "c": 5.013, "beta": 109.64}, "sites": [["Bi", "4c", 0.2418, 0, 0.7317], ["Pd", "2a", 0, 0.9525, 0], ["Zr", "2b", 0, 0.4407, 0.5], ["O", "4c", 0.0864, 0.6979, 0.3004], ["O", "4c", 0.0894, 0.1953, 0.3003], ["O", "4c", 0.181, 0.3901, 0.813]], "relaxed_in": "r²SCAN", "starting_structure": "a calculated one from the Alexandria database"}, "values": {"host_band_gap_eV": 2.62, "stable_charges": [1], "further_charges_may_be_stable": true, "transition_levels": [], "formation_energy_with_fermi_level_at_valence_band_top_eV": {"+1": -1.31}, "formation_energy_with_fermi_level_in_mid_gap_eV": -0.01, "growth_for_these_energies": {"favours_the_defect": "most", "chemical_potentials_from_elements_at_0_K_eV": {"Nb": -7.61, "Zr": -8.86}, "in_equilibrium_with": ["the phases into which the crystal would decompose, in its place", "elemental Pd", "solid ZrO₂ from the Materials Project", "solid Bi₂PdO₄ from the Materials Project", "solid BiNbO₄ from the Materials Project"]}}, "ground_state": {"method": "r²SCAN", "program": "our DFT code", "energy_above_hull_meV_per_atom": 109, "magnetic_order": "none"}, "notes_on_the_results": {"notes": ["Aligned by the mean electrostatic potential, HSE06's valence-band top lies 0.71 eV below r²SCAN's, and its conduction-band bottom 0.50 eV above r²SCAN's, whose gap is 1.41 eV with the supercell's settings. These values leave out spin–orbit coupling, which narrows the ground state's gap by 0.09 eV. Unless it is said below, a deep level stays put while those edges move, so its depth changes by that edge's shift.", "The formation energies and levels are from single points in our DFT code with r²SCAN, at the same k-point, on the structures that VASP relaxed: the perfect cell's and the defect's at charges of +1, 0 and −1, and also as the trapped electron distorts it. The elements' energies are our DFT code's too, as the chemical potentials are. The structures, the spins, the orbitals that decide which states count and the relaxation that follows a capture are VASP's. So are r²SCAN's own gap and band edges above, and the energy by which the perfect crystal traps a carrier, which therefore compares only roughly with the energies here.", "It isn't clear whether one of its orbitals shifts with a band edge from r²SCAN to HSE06, which leaves its acceptor level unsettled.", "At a charge of +1, it has 6 O at 1.98 to 2.07 Å, where Zr had 6 O at 2.07 to 2.13 Å. At a charge of 0 the defect has the localised electron. 55% of its orbital is on one Pd, with 15% in all on two O nearby. The Pd's 4 bonds to O, of 2.01 to 2.07 Å, lengthen by 0.13 Å.", "These energies put the crystal 109 meV per atom above its competing phases of other formulas, so it is taken as level with them, which narrows the chemical potentials' range or fixes them.", "The following capture's numbers are only for information, and aren't settled, since the energy of one of its two charges isn't. At a charge of 0 the defect can capture a hole from the valence-band top, which frees 2.08 eV. The atoms then move, by 2.6 amu^½ Å in mass-weighted distance, and give 0.79 eV to phonons, so the emission peaks at 1.30 eV. Of that relaxation, 0.22 eV is the correction for the cell's size, mostly for the ions' polarisation beyond it. The motion and its forces are only those within the cell. By the forces that set off that motion, the phonons' mean energy is 56 meV, and so the Huang–Rhys factor is 14. That makes the band 0.49 eV wide at half its height in the cold, and 0.55 eV at 300 K. The two states' parabolas cross 0.53 eV up, which is the classical barrier to capture without light. Any error in HSE06's gap passes into these energies.", "Where Nb has a partly filled d or f shell, its levels are less sure, since r²SCAN misplaces such a shell. At a charge of −1, r²SCAN's own state would be stable. It is left out, since this method can't put a further electron's energy on the same footing as the trapped first one's, so the defect may well turn negative.", "These further numbers aren't settled. A state at a charge of −1 isn't counted, since this method can't put a further, loosely held electron on the same footing as the trapped first one. If it is counted, then by r²SCAN's own states, at +1, 0 and −1, without the trapped one, (+1/−1) lies 0.37 eV below the conduction-band bottom.", "An electron traps itself beside it by 0.52 eV, and in the perfect crystal by 0.43 eV, both by VASP, so the defect hardly binds it, and the energy and levels at a charge of 0 aren't counted.", "These numbers aren't settled, and are only for information. With the Fermi level at the valence-band top, the formation energy came out at 0.77 eV at a charge of 0. A localised carrier's energy is from an orbital of the distorted cell without it, and moves with its band edge from r²SCAN to HSE06. Counted from the valence-band top, the runs put the level (+1/0) at 2.08 eV.", "O₂ is taken as no richer than at 1000 K and 1 bar, and all else is at 0 K. With the Fermi level less than 1.31 eV above the valence-band top its energy is below zero, so it would form until it had pushed the Fermi level back. No growth is in equilibrium with so unstable a crystal. Its own atoms' chemical potentials are on average 0.11 eV higher than those that are used, and one element's may be many times that, which would shift the formation energies, but not the levels."]}, "run_times": {"this_property": ["Our DFT code, r²SCAN single point (10 atoms, 72 k-points): 8 s on 4 vCPUs (Intel Xeon).", "Our DFT code, HSE06 single point with band energies (10 atoms, 135 k-points, bands at 6 k-points): 1.9 min on 16 vCPUs (AMD EPYC).", "Our DFT code, r²SCAN single point with band energies (10 atoms, 135 k-points, bands at 4 k-points): 17 s on 4 vCPUs (Intel Xeon).", "Our DFT code, r²SCAN DFPT Γ-point phonons, permittivity and Born charges with their ground state (10 atoms, 120 k-points, further k-points of its own for the field's response): 79 s on 16 vCPUs (AMD EPYC).", "Our DFT code, r²SCAN DFPT Γ-point phonons with their ground state (10 atoms, 480 k-points): 2.1 min on 16 vCPUs (Intel Xeon).", "pydefect, finite-size charge corrections, 16 runs: 2 to 4 s each on 4 vCPUs (AMD EPYC), summing to 47 s.", "Our DFT code, r²SCAN single point, 5 runs (60 atoms, 1 k-point): from 17 s (charged cell) to 97 s (spin-polarised) on 4 vCPUs (Intel Xeon), summing to 3.6 min.", "Our DFT code, r²SCAN single point with band energies (10 atoms, 135 k-points, bands at 16 k-points): 35 s on 4 vCPUs (Intel Xeon).", "Its runs, timed or not, include those on the perfect crystal, and any on an element, but not those behind its hull of competing phases."]}}